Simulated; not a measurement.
{"formula": "ZrS2Br12", "space_group": "R-3m", "property": "effective masses", "method": {"name": "r²SCAN+rVV10 without spin–orbit coupling or phonons, as the bare bands' conductivity masses, averaged over each edge's carriers at 300 K", "program": "The DFT code and BoltzTraP2 26.3.1"}, "notes": ["A carrier's mass is the harmonic mean over directions.", "The distance to the next band is the least at one k-point, among the states within 0.1 eV of the edge.", "Coordinates of k are in the reciprocal axes of the conventional cell."], "caution": "Some of these results are doubtful; see the notes after them.", "values": {"electron_mass_mₑ": 0.41, "electron_masses_by_direction_mₑ": {"in the ab plane": 0.31, "along c": 1.1}, "electron_density_of_states_mass_mₑ": 0.44, "effective_density_of_conduction_states_at_300_K_per_cm3": 7.2e+18, "conduction_bottom_at": "zone-boundary point k = (0, 1, 0.5)", "distance_to_the_next_conduction_band_eV": 0.12, "hole_mass_mₑ": 3.1, "hole_masses_by_direction_mₑ": {"in the ab plane": 2.8, "along c": 3.7}, "hole_density_of_states_mass_mₑ": 3.6, "effective_density_of_valence_states_at_300_K_per_cm3": 1.7e+20, "valence_top_at": "Γ", "distance_to_the_next_valence_band_eV": 0.03}, "structure": {"cell": {"a": 11.711, "c": 13.997}, "sites": [["Zr", "3a", 0, 0, 0], ["S", "6c", 0, 0, 0.2913], ["Br", "18h", 0.0997, 0.9003, 0.6416], ["Br", "18h", 0.1038, 0.8962, 0.1132]], "relaxed_in": "r²SCAN+rVV10", "starting_structure": "a calculated one, made by putting other elements into a structure from the Materials Project or the Crystallography Open Database and relaxing it with the learned potential PET-OMat"}, "ground_state": {"method": "r²SCAN+rVV10", "program": "dft", "energy_above_hull_meV_per_atom": 22, "magnetic_order": "none"}, "notes_on_the_results": {"notes": ["The remaining notes are on the crystal's structure and ground state.", "The crystal's relaxation moved far from the starting structure.", "In our tests on crystals of molecules, so narrow a gap in r²SCAN+rVV10 was typically 25 to 40% narrower than HSE06's."], "on_the_method": {"known_error": "We have no test on crystals of molecules or on bands as narrow as its holes', whose masses depend strongly on the functional, and whose real carriers often hop as small polarons."}}, "run_times": {"this_property": ["r²SCAN+rVV10 single point with band energies, 6 runs (15 atoms, 3×3×3 k-mesh): from 6 s (bands at 16 k-points) to 36 s (bands at 320 k-points) on 16 vCPUs (Intel Xeon), summing to 1.9 min.", "BoltzTraP2, band interpolation and Boltzmann transport (15 atoms, 10 bands, 430 irreducible k-points): 7 s on 4 vCPUs (Intel Xeon).", "Together these used 31 vCPU-minutes."]}}